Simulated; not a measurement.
{"title": "Selective deposition: a molecule's loss from a full layer of SiMe₃(NHSiMe₃) [hexamethyldisilazane] on methylated amorphous SiO₂ (a model of SiOCH), with 2.8 Si–CH₃ and 1.4 OH per nm², by H₂ [hydrogen]", "notation": "A star marks what is bound to the surface. Where an atom or a bond is called the face's, it may be the layer's.", "scope": "Only a few sorts of loss were searched, and “the by-product” is whatever leaves the layer. No other isomer of what leaves was searched.", "series": [{"series": "Selective deposition: a molecule's loss from a layer of SiMe₃(NHSiMe₃) [hexamethyldisilazane] on each surface, by H₂ [hydrogen]", "what_changes": "the surface"}, {"series": "Selective deposition: a molecule's loss from a layer of each inhibitor on methylated amorphous SiO₂ (a model of SiOCH), with 2.8 Si–CH₃ and 1.4 OH per nm², by H₂ [hydrogen]", "what_changes": "the inhibitor"}, {"series": "Selective deposition: a molecule's loss from a layer of SiMe₃(NHSiMe₃) [hexamethyldisilazane] on methylated amorphous SiO₂ (a model of SiOCH), with 2.8 Si–CH₃ and 1.4 OH per nm², by each co-reactant", "what_changes": "the co-reactant"}], "method": {"slab": "The slab was cut from a glass that the learned potential PET-MAD-S 1.6 quenched from the melt, and that r²SCAN+rVV10 relaxed to zero stress. Its lower part is held, and the cut bonds there are capped with H or OH. That potential chose which silanols to condense, and CH₃ then took the place of four of the six OH that were left. One OH lies in the open, and the other is sheltered, on a Si that also bears a CH₃. r²SCAN+rVV10 relaxed that, and found none of a learned potential's annealed forms lower. It carries a layer of SiC₃H₉ from SiMe₃(NHSiMe₃), held by Si–O bonds, in place of some of the face's H (SiMe₃(NHSiMe₃) + H* → SiC₃H₉* + SiC₃H₁₁N), with 1 in the cell, or 0.7 per nm². Learned potentials proposed that packing, and it's full by our own criterion. For each sort of loss up to three molecules were tried, from the half that the potential finds better held (or the nearest pairs, for a disulfide), and the easiest is given. A weaker one may go sooner, and the last ones later. For this record DFT relaxed all but the 34 held atoms of the slab's 121 (Si₃₀C₇H₂₈O₅₆), in a periodic cell of 12.05 by 12.04 Å at 91° (1.45 nm²) that is 30 Å high.", "dft": "Plane-wave PAW DFT, with a cutoff of 540 eV (around which the plane waves fade out), the Γ point alone, Gaussian smearing of 0.01 eV and a dipole correction. Each gas is one molecule in a box, at the same cutoff. Structures were converged on r²SCAN+rVV10's own forces, to 0.03 eV/Å unless a doubt says otherwise, by our optimiser, in which a learned potential only chooses the next point. Each energy is then a single point with a search for lower electronic states, magnetic ones included. The values in HSE06-D3(BJ), optB88-vdW, rev-vdW-DF2 and ωB97M-V are such single points on r²SCAN+rVV10's structures, and not those methods' own minima or saddles.", "search_for_poses": "The bound state is the lowest unreacted one that the searches for reactions met, so only places near the reacting sites were tried.", "search_for_reactions": "The sorts of reaction were chosen by rule, from the molecule's groups and the face's sites. Each was searched with the potential PET-MAD (PET-MAD-S 1.6, learned from r²SCAN without spin), with D3(BJ) added, from many docked starts at a few sites of each kind, by climbing from half-made bonds and by driving them. DFT followed the likeliest paths of the likeliest sorts, going by their tops and by how firmly their products are held. A product is its own path's, and a lower one may lie at another site. A saddle has a negative curvature in DFT, and was followed down on both sides. No barrier was searched for between the gas, the bound state and a path's own start. A lower path, or another reaction altogether, may exist.", "warnings": "The optimiser's points go through the program's interface for dynamics, which can warn of a trajectory's energy whenever the search jumps to an unrelated structure. A real change of electronic state at a given structure shows against its single point, and is then listed as a doubt.", "states": "All of these are r²SCAN+rVV10's, unless a key names another method. An atom's number is its place in the cell, and a bonded neighbour is any atom within about 1.3 times the sum of the covalent radii, which at a saddle can be a mere contact. Energies count from the surface before the step, with any arriving gas far away. An imaginary wavenumber is from DFT's curvature along a direction that the optimiser's model gave, so its size is a lower limit. A slab's gap and edges are those of the whole thin slab at its k-points, surface states and underside included, so they aren't the material's own. Where a molecule has no bound empty level, its LUMO is a state of its box. The dipole is the whole cell's, and is positive where its positive end is on top. Lists of vibrations hold the other atoms still, and so can give a smaller imaginary one. Positions are those of the molecule and the atoms that hold it, with the vacuum along +z."}, "known_errors": ["This method's transition states missed our check against measurements: r²SCAN+rVV10 put 18 of 19, mostly of small molecules on silicon and metals, lower against the gas than experiments do, and was off by 0.38 eV on average (76% of their mean size, or 3.7 decades in a rate at 250 °C), and rev-vdW-DF2 by 0.30 eV (59%). A second check judged r²SCAN+rVV10's mean errors by pass marks that we fixed beforehand. Its measurements are mostly of small molecules, and its desorptions mostly of weakly bound ones, near 200 K. The 55 free-energy barriers to desorption from metals were 22% off, mostly too high, which passes, but is no better than guessing one value for all (rev-vdW-DF2 was 30% off, mostly too low, and misses). Without Au and Ag r²SCAN+rVV10's error is 32%, which would miss. The 31 on bare oxides and graphite were 18% off, which passes (rev-vdW-DF2 was 29% off, and misses). The 20 prefactors of desorption were 1.5 decades off, mostly too high, which only just passes, but is no better than guessing one value for all. The 16 free-energy barriers to a first reaction on metals were 26% off, mostly too low, which misses (rev-vdW-DF2 was 26% off, mostly too low, and misses). The 14 free-energy barriers to a layer's decomposition on metals were 51% off, mostly too high, which misses, and is no better than guessing one value for all (rev-vdW-DF2 was 50% off, and misses). The worst was four times too high, in a perfect layer that left its fragments no free site, and 3 more layers gave no value. The 10 chances that a precursor reacts at a collision were 4.2 decades off, too high in 8, which misses, and is no better than guessing one value for all (rev-vdW-DF2 was 4.0 decades off, too high in 8, and misses). About half of those references are our estimates from the dose that saturates a face, whereas the calculation is for its best site. The 12 chances that H₂ or CH₄ reacts at a collision with a metal were 1.6 decades off, too high in 12, which passes (rev-vdW-DF2 was 1.0 decades off, too high in 10, and passes). The 43 full layers' densities were 27% off, which misses. On metals the outcome was right for 42 of 43 molecules that react on heating, and 18 of 27 that leave whole, which misses. Another 5 of its slowest cases hadn't ended. No rate was checked for a precursor of Mo, Ru or Hf, on a native oxide, or for any precursor on a layer.", "Outside the rates, energies are electronic ones, extrapolated to no smearing, with no zero-point, thermal or entropy terms and no spin–orbit coupling. They hold for this slab and coverage, and the slab's size wasn't varied for this case.", "The layer is one small, perfect patch, and its neighbours' rearranging adds noise to every energy. A molecule beside a gap, a step or an earlier loss may go much sooner. One that has made further bonds to the face or to its neighbours, which this layer leaves out, may go much later.", "These are calculated steps on ideal slabs, and no forecast of whether or where a film grows, even where the methods agree. A rule that we built on such steps called 22 of 50 published cases of selective deposition rightly (44%), where always saying “no selectivity” gets 25.", "The SiOCH slab may not be in its lowest form. "], "doubts": ["This is one patch of 1.5 nm² of one glass, whose sites differ from each other and from other patches'. It has strained small rings, and hollows about 5 Å deep. Its methyls are all on top, where a real low-k film also has them inside, and often pores."], "binding": {"value": {"quantity": "adsorption energy, which is negative where it binds. With its sign turned it's the barrier to desorption, if none lies in the way of adsorption", "eV": {"r²SCAN+rVV10": -0.07, "HSE06-D3(BJ)": -0.09, "optB88-vdW": -0.11, "rev-vdW-DF2": -0.07, "ωB97M-V": -0.09}, "agreement": "The slab's 5 methods with dispersion agree on the sign, and span 0.04 eV, about a value near zero."}, "held_by": "no bond or hydrogen bond, going by distances", "shortest_distances_Å": {"its H to the face's O": 2.69}, "states": {"the surface alone": {"bonded_neighbours_Å": {"O106": "Si71 1.60, Si109 1.66", "Si109": "O106 1.66, C118 1.86, C110 1.86, C114 1.86"}, "bader_charges_e": {"O106": -1.69, "Si109": 3.06}, "gap_eV": {"r²SCAN+rVV10": 5.84, "HSE06-D3(BJ)": 6.72}, "band_edges_from_the_vacuum_eV": {"r²SCAN+rVV10": {"highest_filled": -7.04, "lowest_empty": -1.2}, "HSE06-D3(BJ)": {"highest_filled": -7.72, "lowest_empty": -1.0}}, "dipole_e_Å": 0.04}, "the free molecule": {"bonded_neighbours_Å": {"H122": "H123 0.74", "H123": "H122 0.74"}, "bader_charges_e": {"H122": 0.0, "H123": 0.0}, "homo_lumo_gap_eV": {"r²SCAN+rVV10": 10.91, "HSE06-D3(BJ)": 11.49}}, "the bound molecule": {"bonded_neighbours_Å": {"O106": "Si71 1.60, Si109 1.66", "Si109": "O106 1.66, C118 1.86, C110 1.86, C114 1.86", "H122": "H123 0.74", "H123": "H122 0.74"}, "bader_charges_e": {"O106": -1.69, "Si109": 3.06, "H122": -0.01, "H123": 0.01, "sum over the atoms from the gas": 0.0}, "gap_eV": {"r²SCAN+rVV10": 5.9, "HSE06-D3(BJ)": 6.78}, "dipole_e_Å": 0.06}}, "vibrations": {"method": "r²SCAN+rVV10, harmonic, with imaginary wavenumbers written as negative", "moving_atoms": "H2", "zero_point_energy_less_the_reactants_eV": 0.05, "wavenumbers_per_cm": [4389, 255, 222, 180, 128, 108]}, "positions_Å": "Si71 10.34 0.70 14.49; O106 11.27 0.87 15.78; Si109 11.46 0.34 17.34; C110 11.18 1.81 18.45; C114 10.19 -0.99 17.65; C118 13.18 -0.32 17.51; H122 14.23 2.46 15.19; H123 13.52 2.26 15.28"}, "reactions": [{"sort": "the group's removal with the co-reactant", "equation": "C₃H₉Si* + H₂ → C₃H₁₀Si + H*", "reacting_bonds": {"where_the_path's_search_began": "with its hydrogen going to an O atom bonded to two Si, for the first molecule that was tried", "bonds_to_form": ["Si109–H122", "H123–O106"], "bonds_to_break": ["H122–H123", "Si109–O106"]}, "outcome": "One saddle was found on the path.", "values": [{"quantity": "barrier, from the bound molecule to the highest saddle", "eV": {"r²SCAN+rVV10": 2.62, "HSE06-D3(BJ)": 2.64, "optB88-vdW": 2.64, "rev-vdW-DF2": 2.57, "ωB97M-V": 2.76}, "agreement": "The slab's 5 methods with dispersion span 0.19 eV, or 7% of r²SCAN+rVV10's value."}, {"quantity": "energy of the highest saddle, from the reactants apart", "eV": {"r²SCAN+rVV10": 2.55, "HSE06-D3(BJ)": 2.56, "optB88-vdW": 2.53, "rev-vdW-DF2": 2.5, "ωB97M-V": 2.67}, "agreement": "The slab's 5 methods with dispersion agree on the sign, and span 0.17 eV, or 7% of r²SCAN+rVV10's value."}, {"quantity": "reaction energy with all the products on the surface, from the reactants apart", "eV": {"r²SCAN+rVV10": 0.91, "HSE06-D3(BJ)": 0.81, "optB88-vdW": 0.87, "rev-vdW-DF2": 0.88, "ωB97M-V": 0.88}, "agreement": "The slab's 5 methods with dispersion agree on the sign, and span 0.10 eV, or 11% of r²SCAN+rVV10's value."}, {"quantity": "reaction energy with the by-product in the gas, from the reactants apart", "eV": {"r²SCAN+rVV10": 1.37, "HSE06-D3(BJ)": 1.37, "optB88-vdW": 1.5, "rev-vdW-DF2": 1.33, "ωB97M-V": 1.38}, "agreement": "The slab's 5 methods with dispersion agree on the sign, and span 0.17 eV, or 12% of r²SCAN+rVV10's value."}, {"quantity": "desorption energy of the by-product, which includes the surface's relaxation afterwards, with no barrier searched for", "eV": {"r²SCAN+rVV10": 0.45, "HSE06-D3(BJ)": 0.56, "optB88-vdW": 0.63, "rev-vdW-DF2": 0.45, "ωB97M-V": 0.5}, "agreement": "The slab's 5 methods with dispersion agree on the sign, and span 0.18 eV, or 40% of r²SCAN+rVV10's value."}], "states": [{"state": "the path's start", "is": "a minimum", "energy_eV": -0.03, "lengths_Å": {"Si109–H122": 5.55, "H123–O106": 4.79, "H122–H123": 0.74, "Si109–O106": 1.65}}, {"state": "the saddle", "is": "a saddle", "energy_eV": 2.55, "lengths_Å": {"Si109–H122": 1.74, "H123–O106": 1.3, "H122–H123": 0.92, "Si109–O106": 2.08}, "angles_deg": {"H123–H122–Si109": 82, "O106–Si109–H122": 68, "H122–H123–O106": 149, "Si109–O106–H123": 62}, "imaginary_wavenumber_per_cm": 936, "bonded_neighbours_Å": {"O106": "Si71 1.59, Si109 2.08", "Si109": "H122 1.74, H123 1.85, C118 1.86, C114 1.86, C110 1.89, O106 2.08", "H122": "H123 0.92, Si109 1.74", "H123": "H122 0.92, Si109 1.85"}, "bader_charges_e": {"O106": -1.56, "Si109": 2.95, "H122": -0.47, "H123": 0.4}, "gap_eV": {"r²SCAN+rVV10": 5.58, "HSE06-D3(BJ)": 6.39}, "dipole_e_Å": 0.07}, {"state": "the path's end", "is": "a minimum", "energy_eV": 0.91, "lengths_Å": {"Si109–H122": 1.5, "H123–O106": 0.96, "H122–H123": 2.1, "Si109–O106": 3.48}, "bonded_neighbours_Å": {"O106": "H123 0.96, Si71 1.61", "Si109": "H122 1.50, C114 1.86, C118 1.87, C110 1.87", "H122": "Si109 1.50", "H123": "O106 0.96"}, "bader_charges_e": {"O106": -1.45, "Si109": 2.9, "H122": -0.72, "H123": 0.61}, "gap_eV": {"r²SCAN+rVV10": 5.99, "HSE06-D3(BJ)": 6.83}, "dipole_e_Å": -0.1}, {"state": "the surface after the step", "is": "a minimum", "lengths_Å": {"H123–O106": 0.96}, "bonded_neighbours_Å": {"O106": "H123 0.96, Si71 1.62", "H123": "O106 0.96"}, "bader_charges_e": {"O106": -1.43, "H123": 0.6}, "gap_eV": {"r²SCAN+rVV10": 6.37, "HSE06-D3(BJ)": 7.38}, "band_edges_from_the_vacuum_eV": {"r²SCAN+rVV10": {"highest_filled": -7.68, "lowest_empty": -1.32}, "HSE06-D3(BJ)": {"highest_filled": -8.51, "lowest_empty": -1.13}}, "dipole_e_Å": -0.05}, {"state": "the leaving gas", "is": "a molecule of SiC₃H₁₀", "lengths_Å": {"Si109–H122": 1.49}, "bonded_neighbours_Å": {"Si109": "H122 1.49, C114 1.87, C118 1.87, C110 1.87", "H122": "Si109 1.49"}, "bader_charges_e": {"Si109": 2.9, "H122": -0.72}, "homo_lumo_gap_eV": {"r²SCAN+rVV10": 7.37, "HSE06-D3(BJ)": 7.67}}], "vibrations_at_its_top": {"method": "r²SCAN+rVV10, harmonic, with imaginary wavenumbers written as negative", "moving_atoms": "C3H11OSi", "zero_point_energy_less_the_reactants_eV": 0.1, "wavenumbers_per_cm": [3152, 3140, 3099, 3095, 3092, 3082, 3024, 3023, 3003, 2265, 1666, 1462, 1454, 1443, 1441, 1437, 1431, 1276, 1270, 1261, 1109, 1002, 907, 873, 868, 810, 775, 747, 710, 664, 655, 618, 365, 341, 294, 275, 254, 218, 195, 174, 158, 139, 120, 85, 60, 37, 16, -924]}, "positions_Å": {"the saddle": "Si71 10.30 0.73 14.54; O106 11.11 0.91 15.90; Si109 12.78 0.67 17.13; C110 13.68 1.00 18.75; H111 13.90 2.06 18.89; H112 13.11 0.66 19.62; H113 14.63 0.46 18.75; C114 12.44 -1.15 17.17; H115 12.08 -1.54 16.22; H116 11.67 -1.36 17.91; H117 13.34 -1.70 17.47; C118 13.86 1.45 15.83; H119 13.86 2.53 15.96; H120 13.53 1.24 14.82; H121 14.90 1.11 15.95; H122 11.61 1.77 17.80; H123 11.16 1.57 17.02", "the surface after the step": "Si71 10.32 0.69 14.49; O106 11.26 0.75 15.80; H123 11.23 1.54 16.35"}}], "rates": {"about": "Rates are by transition-state theory, from each named method's energies on r²SCAN+rVV10's structures, with a value for each temperature. The spread is the range of the methods' logarithms. rev-vdW-DF2 and optB88-vdW are close kin, so their agreement shows little. Gases are ideal, with their translation, rigid rotation, symmetry number and spin. Calculated vibrations are r²SCAN+rVV10's harmonic ones, of the whole molecule and of the surface's light atoms that it engages. A small imaginary one counts as real, and any under 50 cm⁻¹ is raised to that. Every site is taken to cover 0.2 nm², to match the calculated one, to ignore its neighbours and to trap each molecule that strikes it while it's empty. Desorption follows from that by detailed balance. “At once” marks a constant over kT/h, about 10¹³ s⁻¹, where this theory fails and no spread is given. A reaction's rate is how fast an unreacted site is converted for good, if that were its only reaction. A layer's group that leaves as a molecule counts as lost only once it's in the gas. The rate includes the wait for a molecule, so it can't exceed the collisions, and methods that all reach that limit may still differ on the barrier. Tunnelling, other conformers and a weakly bound molecule's free gliding are left out, so the spread isn't the whole error. These are single steps on an ideal face, and not rates of growth.", "celsius": [150, 250, 350, 450], "gas_pressure_Pa": 10, "log10_collisions_with_a_site_per_second": [5.3, 5.2, 5.2, 5.1], "the_whole_molecule": {"vibrations": "calculated", "entropy_of_adsorption_J_per_mol_K_at_250_C_and_1_bar": -73, "desorption": {"log10_rate_constant_per_second": {"r²SCAN+rVV10": ["at once", "at once", 13.0, 12.9], "rev-vdW-DF2": ["at once", 13.0, 13.0, 12.9], "optB88-vdW": [12.6, 12.6, 12.7, 12.6], "HSE06-D3(BJ)": [12.9, 12.9, 12.8, 12.8], "ωB97M-V": [12.9, 12.9, 12.8, 12.8], "spread": [null, null, 0.3, 0.3]}}, "log10_share_of_sites_taken_if_it_did_not_react": {"r²SCAN+rVV10": [-7.8, -7.8, -7.8, -7.8], "rev-vdW-DF2": [-7.8, -7.8, -7.8, -7.8], "optB88-vdW": [-7.3, -7.4, -7.5, -7.5], "HSE06-D3(BJ)": [-7.6, -7.7, -7.7, -7.7], "ωB97M-V": [-7.6, -7.7, -7.7, -7.7], "spread": [0.5, 0.4, 0.3, 0.3]}}, "reactions": [{"equation": "C₃H₉Si* + H₂ → C₃H₁₀Si + H*", "vibrations": "calculated", "over_its_transition_state_from_the_bound_molecule": {"log10_prefactor_per_second_at_250_C": 10.5, "arrhenius_activation_energy_eV_at_250_C": {"r²SCAN+rVV10": 2.59, "rev-vdW-DF2": 2.54, "optB88-vdW": 2.62, "HSE06-D3(BJ)": 2.62, "ωB97M-V": 2.73}, "log10_rate_constant_per_second": {"r²SCAN+rVV10": [-20.4, -14.4, -10.4, -7.5], "rev-vdW-DF2": [-19.8, -14.0, -10.0, -7.2], "optB88-vdW": [-20.6, -14.7, -10.6, -7.7], "HSE06-D3(BJ)": [-20.7, -14.7, -10.6, -7.7], "ωB97M-V": [-22.0, -15.8, -11.6, -8.5], "spread": [2.2, 1.8, 1.6, 1.3]}}, "log10_reverse_rate_constant_per_second": {"r²SCAN+rVV10": [-6.4, -2.9, -0.5, 1.2], "rev-vdW-DF2": [-6.1, -2.6, -0.3, 1.4], "optB88-vdW": [-6.6, -3.1, -0.7, 1.1], "HSE06-D3(BJ)": [-7.7, -4.0, -1.4, 0.4], "ωB97M-V": [-8.2, -4.3, -1.7, 0.1], "spread": [2.1, 1.7, 1.4, 1.3]}, "desorption_of_its_by_product": {"log10_prefactor_per_second_at_250_C": 15.7, "arrhenius_activation_energy_eV_at_250_C": {"r²SCAN+rVV10": 0.35, "rev-vdW-DF2": 0.34, "optB88-vdW": 0.52, "HSE06-D3(BJ)": 0.46, "ωB97M-V": 0.39}, "log10_rate_constant_per_second": {"r²SCAN+rVV10": [11.5, 12.4, 12.9, "at once"], "rev-vdW-DF2": [11.6, 12.4, 12.9, "at once"], "optB88-vdW": [9.5, 10.7, 11.5, 12.0], "HSE06-D3(BJ)": [10.2, 11.3, 12.0, 12.5], "ωB97M-V": [11.0, 11.9, 12.5, 12.9], "spread": [2.1, 1.7, 1.4, null]}}, "log10_chance_that_a_colliding_molecule_reacts_before_it_leaves": {"r²SCAN+rVV10": [-33.4, -27.5, -23.4, -20.5], "rev-vdW-DF2": [-32.8, -27.0, -23.0, -20.1], "optB88-vdW": [-33.2, -27.3, -23.3, -20.4], "HSE06-D3(BJ)": [-33.5, -27.5, -23.5, -20.5], "ωB97M-V": [-34.9, -28.6, -24.4, -21.3], "spread": [2.1, 1.6, 1.4, 1.2]}, "log10_rate_per_site_per_second": {"r²SCAN+rVV10": [-28.2, -22.3, -18.3, -15.4], "rev-vdW-DF2": [-27.5, -21.8, -17.8, -15.0], "optB88-vdW": [-27.9, -22.1, -18.1, -15.2], "HSE06-D3(BJ)": [-28.3, -22.3, -18.3, -15.4], "ωB97M-V": [-29.6, -23.4, -19.2, -16.2], "spread": [2.1, 1.6, 1.4, 1.2]}}]}, "run_times": ["r²SCAN+rVV10 relaxation, with the learned potential PET-MAD choosing the steps, 5 runs (109 to 123 atoms): 50 to 71 s each on 16 vCPUs (AMD EPYC).", "r²SCAN+rVV10 single point, with a search for lower electronic states, 8 runs (109 to 123 atoms): 54 to 127 s each on 16 vCPUs (AMD EPYC, Intel Xeon).", "r²SCAN+rVV10 relaxation of a molecule in the DFT code, with the learned potential PET-MAD choosing the steps, 2 runs (2 to 14 atoms): 13 to 24 s each on 8 vCPUs (AMD EPYC).", "r²SCAN+rVV10 single point of a molecule in the DFT code, with a search for lower electronic states, 2 runs (2 to 14 atoms): 18 to 39 s each on 8 vCPUs (AMD EPYC).", "search for the step's paths with the learned potential PET-MAD and D3(BJ) (123 atoms): 1,195 s on 32 vCPUs (AMD EPYC).", "r²SCAN+rVV10 search for saddles and their ends in the DFT code, with the learned potential PET-MAD choosing the steps (123 atoms): 836 s on 16 vCPUs (AMD EPYC).", "anneals by molecular dynamics, and relaxations with a learned potential, and not DFT (109 atoms): 26 s on one shared H100.", "rev-vdW-DF2 single point of a molecule in the DFT code, with a search for lower electronic states, 2 runs (2 to 14 atoms): 10 to 26 s each on 8 vCPUs (AMD EPYC).", "optB88-vdW single point of a molecule in the DFT code, with a search for lower electronic states, 2 runs (2 to 14 atoms): 10 to 29 s each on 8 vCPUs (AMD EPYC).", "HSE06-D3(BJ) single point of a molecule in the DFT code, with a search for lower electronic states, 2 runs (2 to 14 atoms): 9 to 39 s each on 8 vCPUs (AMD EPYC).", "ωB97M-V single point of a molecule in the DFT code, with a search for lower electronic states, 2 runs (2 to 14 atoms): 25 to 84 s each on 8 vCPUs (AMD EPYC).", "rev-vdW-DF2 single point, with a search for lower electronic states (121 atoms): 49 s on 16 vCPUs (AMD EPYC).", "optB88-vdW single point, with a search for lower electronic states (121 atoms): 44 s on 16 vCPUs (AMD EPYC).", "HSE06-D3(BJ) single point, with a search for lower electronic states (121 atoms): 216 s on 16 vCPUs (AMD EPYC).", "ωB97M-V single point, with a search for lower electronic states (121 atoms): 497 s on 16 vCPUs (AMD EPYC).", "rev-vdW-DF2 single points on 4 structures in the DFT code, with a search for lower electronic states (123 atoms): 235 s on 16 vCPUs (AMD EPYC).", "optB88-vdW single points on 4 structures in the DFT code, with a search for lower electronic states (123 atoms): 216 s on 16 vCPUs (AMD EPYC).", "HSE06-D3(BJ) single points on 4 structures in the DFT code, with a search for lower electronic states (123 atoms): 786 s on 16 vCPUs (AMD EPYC).", "ωB97M-V single points on 4 structures in the DFT code, with a search for lower electronic states (123 atoms): 2,599 s on 16 vCPUs (AMD EPYC).", "r²SCAN+rVV10 force constants by finite differences in the DFT code, 7 runs (109 to 123 atoms): 158 to 1,202 s each on 16 vCPUs (AMD EPYC, Intel Xeon).", "r²SCAN+rVV10 force constants by finite differences in the DFT code, 2 runs (2 to 14 atoms): 25 to 640 s each on 8 vCPUs (AMD EPYC)."]}